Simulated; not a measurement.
{"formula": "TaNiCu2", "space_group": "Pmmn", "property": "electric field gradients and quadrupole couplings", "method": {"name": "r²SCAN", "program": "our DFT code", "known_error": "In our tests on 74 crystals, 83 quadrupole couplings of various elements lay typically 10% from the measured ones, and within 25% four times in five, though small ones can be far off."}, "notes": ["The gradients are for atoms at rest. Vzz is the tensor's principal value of largest size. A coupling is the size of eQVzz/h, for the isotope's tabulated quadrupole moment Q (Stone, IAEA, INDC(NDS)-0833, 2021).", "Spin–orbit coupling is left out, which can move the gradients at and beside Ta. In our tests it moved some heavy elements' by next to nothing, and Bi's in Bi₂Se₃ by over half.", "The gradient at Ni is less sure than the known error says. In our repeats of gradients over 0.3 × 10²¹ V/m² that passed our other checks, our DFT code's and VASP's sizes differed by over a quarter at 17 of 48 sites of Ni and 12 of 44 of Ir, against 4% of all others."], "caution": "Some of these results are doubtful; see the notes after them.", "values": {"sites": {"Ta": {"Vzz_1e21_V_per_m2": -13.0, "asymmetry": 0.94, "isotope": "181Ta", "quadrupole_coupling_size_MHz": 1000, "highest_NQR_line_MHz": 194}, "Ni": {"Vzz_1e21_V_per_m2": -2.66, "asymmetry": 0.64, "isotope": "61Ni", "quadrupole_coupling_size_MHz": 10.4, "highest_NQR_line_MHz": 5.57}, "Cu": {"Vzz_1e21_V_per_m2": 1.85, "asymmetry": 0.27, "Vzz_axis": "towards a neighbouring Ta", "isotope": "63Cu", "quadrupole_coupling_size_MHz": 9.82, "highest_NQR_line_MHz": 4.97}}}, "structure": {"origin_choice": 2, "cell": {"a": 4.284, "b": 5.219, "c": 4.546}, "sites": [["Ta", "2a", 0.25, 0.25, 0.1346], ["Ni", "2b", 0.25, 0.75, 0.1608], ["Cu", "4e", 0.25, 0.5031, 0.6442]], "relaxed_in": "r²SCAN", "starting_structure": "a calculated one from the Open Quantum Materials Database"}, "ground_state": {"method": "r²SCAN", "program": "our DFT code", "energy_above_hull_meV_per_atom": 83, "magnetic_order": "none"}, "notes_on_the_results": {"notes": ["By Löwdin's projections, Cu's d orbitals hold 9.65 electrons, and dxy + dx²−y² − (dxz + dyz)/2 − dz² is +0.03, with z along the axis of Vzz. These counts move charge from anions to cations, so they compare only between sites with like neighbours, and to about 0.03 electron. A positive imbalance makes Vzz more positive, but uneven p orbitals, which aren't counted, often outweigh it.", "At Ta and Ni, a coarser mesh of k-points may change the gradient by up to a quarter, or by 0.04 × 10²¹ V/m² where it is small.", "Where the asymmetry is near 1, Vzz's sign and axis say little."]}, "run_times": {"this_property": ["Our DFT code, r²SCAN single point with electric field gradients, 2 runs (8 atoms): 18 s (1,782 k-points) and 30 s (3,900 k-points) on 16 vCPUs (AMD EPYC).", "Our DFT code, r²SCAN single point (8 atoms, 864 k-points): 52 s on 4 vCPUs (AMD EPYC).", "Together these used 16 vCPU-minutes."]}}